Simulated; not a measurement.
{"formula": "Mg2MnN3", "space_group": "Cmc2_1", "property": "electric field gradients and quadrupole couplings", "method": {"name": "r²SCAN", "program": "dft", "known_error": "In our tests on 74 crystals, none a known magnet or with a U, 83 quadrupole couplings lay typically 10% from the measured ones, but small ones can be far off, and in four salts with nearly degenerate d orbitals Fe's Mössbauer splittings were mostly 1.6 to 3 times too large."}, "notes": ["The gradients are for atoms at rest. Vzz is the tensor's principal value of largest size. A coupling is the size of eQVzz/h, for the isotope's tabulated quadrupole moment Q (Stone, IAEA, INDC(NDS)-0833, 2021). A site's number counts its element's sites in the structure's order.", "The gradients are those of the magnetic state, whose order, uneven filling of the orbitals or slight distortion can give a site a gradient or an asymmetry that the structure's symmetry forbids. Where it makes a site's atoms differ, the largest is given. An NQR line leaves out the hyperfine field of that order, which would split it.", "The remaining notes are on the crystal's structure and ground state.", "r²SCAN can choose the wrong magnetic order, or give one to a crystal that really has none."], "caution": "Some of these results are doubtful; see the notes after them.", "values": {"sites": {"Mg": {"Vzz_1e21_V_per_m2": 0.9, "asymmetry": 0.31, "isotope": "25Mg", "quadrupole_coupling_size_MHz": 4.31, "highest_NQR_line_MHz": 1.27}, "Mn": {"Vzz_1e21_V_per_m2": 2.66, "asymmetry": 0.3, "Vzz_axis": "at 56° to its shortest bond (to N)", "isotope": "55Mn", "quadrupole_coupling_size_MHz": 21.2, "highest_NQR_line_MHz": 6.27}, "N1": {"Vzz_1e21_V_per_m2": -3.45, "asymmetry": 0.8, "isotope": "14N", "quadrupole_coupling_size_MHz": 1.7, "highest_NQR_line_MHz": 1.62}, "N2": {"Vzz_1e21_V_per_m2": 2.15, "asymmetry": 0.09, "isotope": "14N", "quadrupole_coupling_size_MHz": 1.06, "highest_NQR_line_MHz": 0.82}}}, "structure": {"cell": {"a": 9.894, "b": 5.77, "c": 4.913}, "sites": [["Mg", "8b", 0.1635, 0.1692, 0], ["Mn", "4a", 0, 0.3344, 0.4911], ["N", "4a", 0, 0.372, 0.1222], ["N", "8b", 0.1478, 0.1852, 0.5686]], "relaxed_in": "r²SCAN", "starting_structure": "a calculated one from the Materials Project"}, "ground_state": {"method": "r²SCAN", "program": "dft", "energy_above_hull_meV_per_atom": 110, "magnetic_order": "antiferromagnetic", "kind_of_order_is_decided_in_this_method": false}, "notes_on_the_results": {"notes": ["By Löwdin's projections, Mn's d orbitals hold 5.31 electrons, and dxy + dx²−y² − (dxz + dyz)/2 − dz² is +0.08, with z along the axis of Vzz. These counts move charge from anions to cations, so they compare only between sites with like neighbours, and to about 0.03 electron. A positive imbalance makes Vzz more positive, but uneven p orbitals, which aren't counted, often outweigh it.", "Where the asymmetry is near 1, Vzz's sign and axis say little.", "The remaining notes are on the crystal's structure and ground state.", "The magnetic order is undecided, since the lowest states are too close to rank with confidence.", "The gap depends on the order: in r²SCAN and on the same k-points, another state, with a net moment of 2.0 μB per formula unit, has a gap that is 0.28 eV narrower.", "Without a U, the gap in r²SCAN of a compound with moments on an open d shell can be several times too narrow."]}, "run_times": {"this_property": ["r²SCAN single point with electric field gradients (24 atoms, 128 k-points, spin-polarised): 54 s on 16 vCPUs (AMD EPYC).", "r²SCAN single point (24 atoms, 128 k-points, spin-polarised): 72 s on 16 vCPUs (AMD EPYC).", "Together these used 34 vCPU-minutes."]}}